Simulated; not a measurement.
{"formula": "BaLa2ZnS5", "space_group": "I4/mcm", "property": "Seebeck coefficient against doping and temperature", "of": {"carriers": "holes"}, "method": {"name": "Boltzmann equation at a constant relaxation time, on HSE06's bands with spin–orbit coupling, as our own script fitted them to its levels and r²SCAN's", "program": "The DFT code and BoltzTraP2 26.3.1"}, "notes": ["BoltzTraP2 interpolated the bands from 76 k-points that symmetry leaves distinct, and misses further points near the edges by about 3 meV.", "Each mass is that of one parabolic band with as many holes and the same conductivity or Seebeck coefficient.", "The values without an axis are for grains of all orientations side by side.", "While one sign of carrier conducts, the coefficient depends on how the relaxation time changes with energy, and not on its length. The second set of values has scattering in proportion to the density of states, which in doped crystals missed measurements by more, nearly always falling short, and sometimes had the wrong sign.", "Doping only moves the Fermi level in the static crystal's bands, which is crude at 10²¹ per cm³. Phonon drag and polarons are left out, and whether the crystal can be so doped or so heated isn't calculated.", "The remaining notes are on the crystal's structure and ground state.", "The gap in r²SCAN is typically 20 to 30% too narrow, by our tests."], "caution": "Some of these results are doubtful; see the notes after them.", "structure": {"cell": {"a": 8.009, "c": 13.671}, "sites": [["Ba", "4a", 0, 0, 0.25], ["La", "8h", 0.1632, 0.6632, 0], ["Zn", "4b", 0, 0.5, 0.25], ["S", "4c", 0, 0, 0], ["S", "16l", 0.1495, 0.6495, 0.3633]], "relaxed_in": "r²SCAN", "starting_structure": "a measured one from the Crystallography Open Database"}, "values": {"net_doping_per_cm3": [1e+18, 1e+19, 1e+20, 1e+21], "seebeck_coefficient_microvolt_per_K": {"300 K": [508, 313, 148, 46], "600 K": [626, 429, 242, 91], "900 K": [692, 494, 300, 127]}, "seebeck_coefficient_with_scattering_by_density_of_states_microvolt_per_K": {"300 K": [432, 240, 81, 2], "600 K": [540, 344, 160, 21], "900 K": [607, 409, 217, 52]}, "seebeck_coefficient_by_axis_microvolt_per_K": {"a": {"300 K": [505, 311, 147, 55], "600 K": [628, 431, 245, 96], "900 K": [694, 496, 302, 128]}, "c": {"300 K": [514, 319, 152, 26], "600 K": [623, 426, 236, 80], "900 K": [686, 488, 294, 125]}}, "conductivity_over_relaxation_time_1e18_per_ohm_m_s": {"300 K": [0.037, 0.37, 3.3, 26], "600 K": [0.031, 0.3, 2.9, 22], "900 K": [0.024, 0.24, 2.3, 18]}, "conductivity_over_relaxation_time_by_axis_1e18_per_ohm_m_s": {"a": {"300 K": [0.037, 0.37, 3.3, 27], "600 K": [0.03, 0.3, 2.9, 23], "900 K": [0.024, 0.24, 2.3, 19]}, "c": {"300 K": [0.037, 0.37, 3.4, 24], "600 K": [0.031, 0.31, 3.0, 20], "900 K": [0.024, 0.24, 2.3, 17]}}, "fermi_level_below_the_valence_band_top_eV": {"300 K": [-0.09, -0.02, 0.06, 0.23], "600 K": [-0.24, -0.12, 0.01, 0.2], "900 K": [-0.43, -0.25, -0.06, 0.16]}, "conductivity_mass_in_electron_masses": {"300 K": [0.76, 0.77, 0.85, 1.1], "600 K": [0.92, 0.92, 0.96, 1.3], "900 K": [1.2, 1.2, 1.2, 1.6]}, "seebeck_mass_in_electron_masses": {"300 K": [1.1, 1.1, 1.3, 1.5], "600 K": [1.4, 1.4, 1.5, 1.6], "900 K": [1.5, 1.5, 1.6, 1.6]}, "highest_power_factor_over_relaxation_time_1e10_W_per_m_K2_s": {"300 K": 8.9, "600 K": 22, "900 K": 32}, "doping_at_that_power_factor_per_cm3": {"300 K": 4e+20, "600 K": 4e+20, "900 K": 5e+20}, "seebeck_coefficient_at_that_power_factor_microvolt_per_K": {"300 K": 90, "600 K": 146, "900 K": 170}, "with_a_coefficient_of_at_least_100_microvolt_per_K": {"highest_power_factor_over_relaxation_time_1e10_W_per_m_K2_s": {"300 K": 8.7}, "doping_at_that_power_factor_per_cm3": {"300 K": 3e+20}, "seebeck_coefficient_at_that_power_factor_microvolt_per_K": {"300 K": 100}}, "gap_of_these_bands_eV": 2.33}, "ground_state": {"method": "r²SCAN", "program": "dft", "energy_above_hull_meV_per_atom": 0, "magnetic_order": "none"}, "notes_on_the_results": {"notes": ["The bands are r²SCAN's, corrected by a fit to HSE06's own levels at 34 k-points. Near the edges the fit misses a point that is left out of it by about 4 meV, on average.", "The bands have a gap of 2.33 eV, against a gap of 1.85 eV in r²SCAN with spin–orbit coupling. HSE06 places f bands only roughly, so these results would be unreliable if the narrow f bands of La lay near a band edge, which this calculation doesn't tell.", "Within 0.3 eV of their top, the valence bands have maxima at Γ (one valley), at the zone-boundary point k = (0, 0, 1) (one valley, 0.01 eV lower), at Γ (one valley, 0.12 eV lower) and at the zone-boundary point k = (0.5, 0.5, 0) (2 valleys, 0.26 eV lower). Here k is in the reciprocal axes of the conventional cell. Valleys with a barrier of under 15 meV between them count as one.", "The highest power factor is sought among the dopings of 10¹⁷ to 10²¹ per cm³ that give the coefficient the carriers' own sign, and leave the Fermi level within 0.5 eV of the gap. At 300 K its coefficient is under 100 μV/K in size, so the carriers' own conduction of heat would leave a poor thermoelectric."], "on_the_method": {"known_error": "In our only tests with gaps over 1 eV in r²SCAN, on three oxides and TiCoSb, whose gaps reach 2.2 eV, it fell short of all 14 measured coefficients, typically by a third."}}, "run_times": {"this_property": ["r²SCAN+SOC single point with band energies, 5 runs (18 atoms, 3×3×3 k-mesh): from 12 s (bands at 4 k-points) to 64 s (bands at 58 k-points) on 16 vCPUs (AMD EPYC), summing to 2.5 min.", "Gaussian-process model of a hybrid's correction to the bands, 3 runs: 1 to 2 s each on 4 vCPUs (AMD EPYC), summing to 4 s.", "HSE06+SOC single point with band energies, 2 runs (18 atoms, 2×2×2 k-mesh, light settings): 2.4 min (bands at 12 k-points) and 3.9 min (bands at 18 k-points) on 32 vCPUs (AMD EPYC).", "BoltzTraP2, band interpolation and Boltzmann transport (18 atoms, 10 bands, 76 irreducible k-points): 4 s on 4 vCPUs (AMD EPYC).", "BoltzTraP2, band interpolation and search for valleys (18 atoms, 10 bands, 76 irreducible k-points): 2 s on 4 vCPUs (AMD EPYC).", "Together these used 4.0 vCPU-hours."]}}